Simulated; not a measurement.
{"formula": "Cs6H2BrF3", "space_group": "C2/m", "property": "electric field gradients and quadrupole couplings", "method": {"name": "r²SCAN+rVV10", "program": "dft", "known_error": "In our tests on 74 crystals, 83 quadrupole couplings of various elements lay typically 10% from the measured ones, and within 25% four times in five, though small ones can be far off."}, "notes": ["The gradients are for atoms at rest. Vzz is the tensor's principal value of largest size. A coupling is the size of eQVzz/h, for the isotope's tabulated quadrupole moment Q (Stone, IAEA, INDC(NDS)-0833, 2021). A site's number counts its element's sites in the structure's order.", "Our tests had no ²H.", "The remaining notes are on the crystal's structure and ground state.", "The gap in r²SCAN+rVV10 is typically 20 to 30% too narrow, by our tests."], "values": {"sites": {"Cs1": {"Vzz_1e21_V_per_m2": -1.86, "asymmetry": 0.36, "isotope": "133Cs", "quadrupole_coupling_size_MHz": 0.154, "highest_NQR_line_MHz": 0.033}, "Cs2": {"Vzz_1e21_V_per_m2": -5.75, "asymmetry": 0.35, "isotope": "133Cs", "quadrupole_coupling_size_MHz": 0.477, "highest_NQR_line_MHz": 0.101}, "Cs3": {"Vzz_1e21_V_per_m2": 4.16, "asymmetry": 0.27, "isotope": "133Cs", "quadrupole_coupling_size_MHz": 0.345, "highest_NQR_line_MHz": 0.073}, "H": {"Vzz_1e21_V_per_m2": 0.021, "asymmetry": 0.56, "isotope": "2H", "quadrupole_coupling_size_MHz": 0.0015, "highest_NQR_line_MHz": 0.0013}, "Br": {"Vzz_1e21_V_per_m2": -1.07, "asymmetry": 0.67, "Vzz_axis": "along b", "isotope": "79Br", "quadrupole_coupling_size_MHz": 8.01, "highest_NQR_line_MHz": 4.29}, "F1": {"Vzz_1e21_V_per_m2": 0.93, "asymmetry": 0.09}, "F2": {"Vzz_1e21_V_per_m2": -0.66, "asymmetry": 0.07}}}, "structure": {"cell": {"a": 19.545, "b": 4.41, "c": 9.041, "beta": 104.67}, "sites": [["Cs", "4i", 0.1634, 0, 0.5893], ["Cs", "4i", 0.1805, 0, 0.0806], ["Cs", "4i", 0.4939, 0, 0.2858], ["H", "4i", 0.3305, 0, 0.6635], ["Br", "2a", 0, 0, 0], ["F", "2c", 0, 0, 0.5], ["F", "4i", 0.335, 0, 0.1736]], "relaxed_in": "r²SCAN+rVV10", "starting_structure": "a calculated one from the Alexandria database"}, "ground_state": {"method": "r²SCAN+rVV10", "program": "dft", "energy_above_hull_meV_per_atom": 45, "magnetic_order": "none"}, "notes_on_the_results": {"notes": ["By Löwdin's projections, Br's p orbital along the axis of Vzz holds 1.80 electrons, and the two across it 1.78 each on average. These counts move charge from anions to cations, so they compare only between sites with like neighbours, and to about 0.03 electron. In our tests an imbalance of under 0.2 electron followed the gradient poorly."]}, "run_times": {"this_property": ["r²SCAN+rVV10 single point with electric field gradients (12 atoms, 108 k-points): 12 s on 16 vCPUs (Intel Xeon).", "r²SCAN+rVV10 single point (12 atoms, 108 k-points): 16 s on 16 vCPUs (Intel Xeon).", "Together these used 7.5 vCPU-minutes."]}}